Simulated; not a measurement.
{"formula": "Ag2V3SeS6", "space_group": "Amm2", "property": "magnetic moments under pressure", "method": {"name": "r²SCAN, from cells of slightly less and more volume with the shape and atoms relaxed, at 0 K", "program": "dft", "known_error": "In our tests of r²SCAN on three strongly magnetic metals, the net moment's fall with pressure was within 12% of the measured one in two of them, but three times too small in YFe₂, and in 29 crystals whose d ln m/d ln V was 1 or more, another meta-GGA found no magnetic order in half, and typically differed by a factor of two in the rest."}, "caution": "Some of these results are doubtful; see the notes after them.", "structure": {"cell": {"a": 7.806, "b": 9.693, "c": 5.603}, "sites": [["Ag", "4d", 0, 0.164, 0], ["V", "2b", 0.5, 0, 0.103], ["V", "4e", 0.5, 0.1714, 0.6058], ["Se", "2a", 0, 0, 0.4332], ["S", "4c", 0.3205, 0, 0.4378], ["S", "8f", 0.3137, 0.166, 0.9388]], "relaxed_in": "r²SCAN", "starting_structure": "a calculated one, made by putting other elements into a structure from the Materials Project or the Crystallography Open Database and relaxing it with the learned potential PET-OMat"}, "values": {"log_moment_slope_with_log_volume": 5.72, "hydrostatic_bulk_modulus_GPa": 64.9}, "ground_state": {"method": "r²SCAN", "program": "dft", "energy_above_hull_meV_per_atom": 4, "magnetic_order": "antiferromagnetic"}, "notes_on_the_results": {"notes": ["With 2% less and more volume (steps of 0.02 in ln V), and the shape and atoms relaxed, in the same magnetic order, the pressure changes by +1.36 and −1.23 GPa, which is a bulk modulus of 64.9 GPa. Each 1% of volume changes a by 0.10%, b by 0.46% and c by 0.44%.", "The integral of the spin density's size, which is 0.29 μB per atom, changes by −11.96% when squeezed and by +10.92% when stretched, so d ln m/d ln V is 5.72.", "Its elastic constants didn't settle whether the structure is mechanically stable, and these results are for it with its symmetry kept.", "The remaining notes are on the crystal's structure and ground state.", "The crystal's relaxation began in space group P-62m with 12 atoms in the primitive cell, and didn't keep that symmetry.", "DFT often gives a metal weak moments that the real one lacks, so this one's may not be real.", "Against the structure on which the magnetic orders were first compared, the lowest one's relaxation strains the crystal by up to 1.5% and shifts atoms by up to 0.29 Å.", "The ground state's bands, in r²SCAN, touch or overlap only slightly, and that functional can close a real gap."]}, "run_times": {"this_property": ["r²SCAN relaxation in a fixed cell, 6 runs (24 atoms, 210 k-points, spin-polarised): from 1.8 min (2 steps) to 3.4 min (5 steps) on 16 vCPUs (AMD EPYC), summing to 17 min."]}}